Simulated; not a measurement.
{"formula": "MgPd2Sb", "space_group": "P6_3/mmc", "property": "relaxed structure and formation energy", "method": {"name": "r²SCAN", "program": "dft", "known_error": "On compounds other than oxides and halides in our tests, it missed measured formation enthalpies by 0.06 eV per atom and volumes by 1.6% on average. Its competing phases and elements may have used any of our builds. Put on one zero, their energies agreed within 0.13 meV per atom in nine of ten, but about one magnetic run in fifty ended in another state."}, "notes": ["A learned potential took the relaxation's first steps, and DFT finished it. No distortion of lower symmetry was looked for, except any that an order of spins or orbitals brings, so the crystal may be unstable against one.", "The values with spin–orbit coupling rest on a further run, with no atom moved. All the others leave it out.", "The hull is built from a list of measured and predicted phases of these elements, in the same method. Most of those were relaxed by a learned potential and then loosely by DFT, which in a few left the potential's cell as it was.", "In our tests the cohesive energies of 22 transition metals missed by 0.4 eV per atom on average, and a compound carries its elements' errors in proportion.", "The states at the Fermi level are averaged over about 0.1 eV.", "The formation energy is relative to hcp Mg, fcc Pd (ferromagnetic in r²SCAN, unlike the real metal; the moments lower that metal by about 10 meV per Pd atom) and rhombohedral Sb."], "values": {"formation_energy_eV_per_atom": -0.578, "energy_above_hull_meV_per_atom": 45, "cohesive_energy_eV_per_atom": 3.69, "band_gap_eV": 0.0, "states_at_fermi_level_per_eV_per_atom": 0.27, "unenhanced_sommerfeld_coefficient_mJ_per_K2_per_mol_of_atoms": 0.64, "density_g_per_cm3": 8.31, "volume_Å3_per_atom": 17.93, "magnetic_order": "none", "formation_energy_with_spin_orbit_eV_per_atom": -0.571, "band_gap_with_spin_orbit_eV": 0.0, "states_at_fermi_level_with_spin_orbit_per_eV_per_atom": 0.27, "dimensions_of_bonding": 3, "is_polar": false, "nearest_neighbours_Å": {"Mg–Pd": 2.68, "Pd–Sb": 2.73}, "neighbours": {"Mg": "6 Pd at 2.68 Å and 6 Sb at 3.31 Å", "Pd": "3 Mg at 2.68 Å, 4 Sb (1 at 2.73 and 3 at 2.93 Å) and 4 Pd (1 at 2.73 and 3 at 2.93 Å)", "Sb": "8 Pd (2 at 2.73 and 6 at 2.93 Å) and 6 Mg at 3.31 Å"}, "lowest_mixture_of_other_formulas": [{"formula": "Mg2Pd5Sb", "space_group": "Pbam", "share_of_atoms": 0.5, "formation_energy_eV_per_atom": -0.639, "structure_is_from": "Alexandria"}, {"formula": "MgPdSb", "space_group": "F-43m", "share_of_atoms": 0.375, "formation_energy_eV_per_atom": -0.668, "structure_is_from": "the Materials Project"}, {"formula": "PdSb", "space_group": "P6_3/mmc", "share_of_atoms": 0.125, "formation_energy_eV_per_atom": -0.429, "structure_is_from": "the Materials Project"}], "energy_above_that_mixture_meV_per_atom": 45}, "structure": {"cell": {"a": 4.497, "c": 8.189}, "sites": [["Mg", "2a", 0, 0, 0], ["Pd", "4f", "1/3", "2/3", 0.583], ["Sb", "2c", "1/3", "2/3", 0.25]], "relaxed_in": "r²SCAN", "before_relaxation": {"source": "a calculated one from the Open Quantum Materials Database", "space_group": "P6_3/mmc", "cell": {"a": 4.519, "c": 8.252}, "sites": [["Mg", "2a", 0, 0, 0], ["Pd", "4f", "1/3", "2/3", 0.5835], ["Sb", "2c", "1/3", "2/3", 0.25]]}}, "notes_on_the_results": {"notes": ["Another structure of this formula, one from the Materials Project in space group Fm-3m, lies 14 meV per atom below the crystal. That structure has a formation energy of −0.593 eV per atom and 17.1 Å³ per atom, and is listed with 4 atoms in its primitive cell. On its own mesh of k-points, that structure's gap is zero in r²SCAN.", "No lower state came from starting with parallel spins."]}, "run_times": {"relaxation_and_ground_state": ["The learned potential PET-MAD, first guess at the structure, which DFT may not use (8 atoms): 12 s on 4 vCPUs (AMD EPYC).", "r²SCAN single point, 5 runs (8 atoms): from 8 s (320 k-points, light settings) to 21 s (726 k-points) on 4 vCPUs, summing to 63 s.", "r²SCAN relaxation (8 atoms, 405 k-points, 6 steps): 15 s on 4 vCPUs (Intel Xeon).", "r²SCAN relaxation (8 atoms, 726 k-points, 4 steps): 7 s on 16 vCPUs (AMD EPYC).", "r²SCAN single point with band energies (8 atoms, 405 k-points, bands at 147 k-points): 18 s on 4 vCPUs (Intel Xeon).", "r²SCAN single point with density of states (8 atoms, 196 k-points, 1,568-point k-mesh for the density of states): 15 s on 4 vCPUs (Intel Xeon).", "r²SCAN+SOC single point with density of states (8 atoms, 196 k-points, 1,568-point k-mesh for the density of states): 16 s on 16 vCPUs (AMD EPYC).", "Together these used 14 vCPU-minutes."]}}